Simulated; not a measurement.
{"formula": "Zr5P2Te4", "space_group": "R-3m", "property": "band gap", "method": {"name": "HSE06, without phonons or spin–orbit coupling, but for the values that name the coupling", "program": "dft", "known_error": "In our tests HSE06 closed several narrow gaps, of up to 0.3 eV, and an optical one of 0.75 eV. A zero can also be false where the real crystal has a lower symmetry."}, "notes": ["The calculation keeps the crystal's symmetry, so it could miss a gap that needs orbitals or charges to order, or atoms to pair."], "structure": {"cell": {"a": 3.816, "c": 61.576}, "sites": [["Zr", "3a", 0, 0, 0], ["Zr", "6c", 0, 0, 0.0639], ["Zr", "6c", 0, 0, 0.4425], ["P", "6c", 0, 0, 0.2473], ["Te", "6c", 0, 0, 0.1399], ["Te", "6c", 0, 0, 0.3643]], "relaxed_in": "r²SCAN+rVV10", "starting_structure": "a calculated one from the Materials Project"}, "values": {"band_gap_eV": 0.0, "band_gap_with_spin_orbit_eV": 0.0}, "ground_state": {"method": "r²SCAN+rVV10", "program": "dft", "energy_above_hull_meV_per_atom": 26, "band_gap_eV": 0.0, "band_gap_with_spin_orbit_eV": 0.0, "magnetic_order": "none"}, "notes_on_the_results": {"notes": ["When HSE06 is made self-consistent with spin–orbit coupling, there is still no gap."]}, "run_times": {"this_property": ["HSE06 single point with band energies (11 atoms, 64 k-points, bands at 9 k-points): 43 s on 16 vCPUs (AMD EPYC).", "r²SCAN+SOC single point with band energies (11 atoms, 169 k-points, with a search for the band edges over many further k-points): 53 s on 16 vCPUs (AMD EPYC).", "HSE06+SOC single point with band energies (11 atoms, 64 k-points, bands at 4 k-points): 3.1 min on 32 vCPUs (AMD EPYC).", "r²SCAN single point, 2 runs (11 atoms): 7 s (49 k-points) and 18 s (338 k-points) on 4 vCPUs (AMD EPYC).", "r²SCAN single point with band energies, 2 runs (11 atoms, 200 k-points): 11 s (bands at 118 k-points) and 19 s (bands at 308 k-points) on 16 vCPUs (AMD EPYC).", "r²SCAN single point with band energies, 2 runs (11 atoms, 200 k-points): 17 s (bands at 24 k-points) and 22 s (bands at 35 k-points) on 4 vCPUs (AMD EPYC).", "Together these used 2.3 vCPU-hours."]}}